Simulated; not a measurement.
{"formula": "K2S3", "space_group": "Cmc2_1", "property": "orbital make-up of the electronic states", "method": {"name": "r²SCAN+rVV10, with Löwdin's projections of the states", "program": "our DFT code", "known_error": "In our tests on 61 crystals, our DFT code and VASP agreed within 0.05 eV on a centre and 1 point on a share nine times in ten, but another choice of orbitals often changes a share by 10 to 60% of itself, and typically moves a centre by 0.1 eV, or by 0.3 for an early metal's d and 0.7 for a metal's p."}, "notes": ["Our DFT code projects the states on free atoms' orbitals, made orthogonal by Löwdin's method, and our own script averages over energy, so counts and shares are approximate.", "A shell's centre is the mean energy of the middle 80% of its filled states, over all its element's atoms, and its marks are the means around their 10% and 90% points. Its count includes its share of the bonds, so a formally empty shell has one too.", "Energies are from the valence-band top, and states are counted down to −17 eV. A shell may have gaps between its marks, so its centre is a mean and needn't be a level. Weight in a distant band can pull a mark far out, and the centre too.", "The shares of the highest filled and the lowest empty state are means over any states that are degenerate with them. Those within 0.3 eV can differ, since a flatter band nearby can outweigh that state.", "The rest of the states lies in shells that aren't named, such as most elements' outer s, or in no orbital, as between the atoms. Most metals' empty p shells aren't projected on, so their neighbours' counts and shares take in part of that weight.", "The remaining notes are on the crystal's structure and ground state.", "The gap in r²SCAN+rVV10 is typically 20 to 30% too narrow, by our tests."], "caution": "The crystal's structure or ground state is in some doubt; see the notes after the results.", "structure": {"cell": {"a": 7.263, "b": 9.904, "c": 7.325}, "sites": [["K", "4a", 0, 0.077, 0], ["K", "4a", 0, 0.395, 0.2266], ["S", "4a", 0, 0.2956, 0.6811], ["S", "8b", 0.2298, 0.341, 0.8424]], "relaxed_in": "r²SCAN+rVV10", "starting_structure": "a measured one from the Crystallography Open Database"}, "values": {"filled_shells": {"K 3p": {"electrons_per_atom": 6.0, "centre_eV": -13.61, "lower_mark_eV": -14.0, "upper_mark_eV": -13.3}, "S 3p": {"electrons_per_atom": 4.6, "centre_eV": -2.85, "lower_mark_eV": -7.1, "upper_mark_eV": -0.5}}, "shares_within_0.3_eV_of_the_valence_band_top_percent": {"S 3p": 95, "the rest": 5}, "shares_within_0.3_eV_of_the_conduction_band_bottom_percent": {"S 3p": 69, "the rest": 31}, "shares_of_the_highest_filled_state_percent": {"S 3p": 97, "the rest": 3}, "shares_of_the_lowest_empty_state_percent": {"S 3p": 65, "the rest": 35}}, "ground_state": {"method": "r²SCAN+rVV10", "program": "our DFT code", "energy_above_hull_meV_per_atom": 0, "magnetic_order": "none"}, "notes_on_the_results": {"notes": ["The highest energy at which K 3p holds most of the states is −13.25 eV, and the next band begins 0.40 eV above that.", "The remaining notes are on the crystal's structure and ground state.", "Learned potentials relaxed some other structures of this formula and put them higher, and DFT didn't calculate them, so one may still be lower."]}, "run_times": {"this_property": ["Our DFT code, r²SCAN+rVV10 single point with density of states (10 atoms, 100 k-points, 800-point k-mesh for the density of states): 25 s on 16 vCPUs (AMD EPYC)."]}}